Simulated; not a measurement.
{"formula": "Ag3OsBr6Cl2", "space_group": "C2/m", "property": "relaxed structure and formation energy", "method": {"name": "r²SCAN+rVV10", "program": "dft"}, "notes": ["The values with spin–orbit coupling rest on a further run, with no atom moved and the spins started along c. All the others leave it out.", "The hull is built from a list of measured and predicted phases of these elements, in the same method. Most of those were relaxed by a learned potential and then loosely by DFT, which in a few left the potential's cell as it was.", "In our tests the cohesive energies of 22 transition metals missed by 0.4 eV per atom on average, and a compound carries its elements' errors in proportion.", "A label such as Ag1 counts that element's sites, in the structure's order.", "The formation energy is relative to fcc Ag, hcp Os, solid Br₂ and Cl₂ molecules.", "Our list of phases has no other structure of this formula, so none was compared.", "Without a U, r²SCAN+rVV10 can turn an insulating oxide or halide with moments into a metal.", "The magnetic orders were compared without spin–orbit coupling, which is strong on Os, and can change which is lowest.", "r²SCAN+rVV10 can give a metal moments that are too large, or that the real one lacks, and can choose the wrong order."], "caution": "Some of these results are doubtful; see the notes after them.", "values": {"formation_energy_eV_per_atom": -0.395, "energy_above_hull_meV_per_atom": 32, "cohesive_energy_eV_per_atom": 2.86, "band_gap_eV": 0.0, "states_at_fermi_level_per_eV_per_atom": 0.13, "unenhanced_sommerfeld_coefficient_mJ_per_K2_per_mol_of_atoms": 0.31, "density_g_per_cm3": 5.6, "volume_Å3_per_atom": 26.3, "magnetic_order": "antiferromagnetic", "kind_of_order_is_decided_in_this_method": true, "net_moment_μB_per_formula_unit": 0.0, "formation_energy_with_spin_orbit_eV_per_atom": -0.395, "band_gap_with_spin_orbit_eV": 0.0, "states_at_fermi_level_with_spin_orbit_per_eV_per_atom": 0.29, "dimensions_of_bonding": 3, "is_polar": false, "nearest_neighbours_Å": {"Os–Br": 2.47, "Ag–Cl": 2.49}, "neighbours": {"Ag1": "2 Cl at 2.49 Å (180° apart) and 4 Br at 3.05 Å [AgCl₂Br₄ octahedron, angles 77 to 103°]", "Ag2": "2 Cl at 2.53 Å (180° apart) and 4 Br (2 at 2.86 and 2 at 2.92 Å) [AgCl₂Br₄ octahedron, angles 75 to 105°]", "Os": "6 Br (2 at 2.47 and 4 at 2.48 Å) [OsBr₆ octahedron]", "Br1": "1 Os at 2.47 Å and 2 Ag at 2.86 Å", "Br2": "1 Os at 2.48 Å and 2 Ag at 2.92 and 3.05 Å", "Cl": "3 Ag (1 at 2.49 and 2 at 2.53 Å)"}, "shortest_distances_of_other_pairs_Å": {"Ag–Ag": 3.67}, "lowest_mixture_of_other_formulas": [{"formula": "Ag5Br6", "space_group": "C2/m", "share_of_atoms": 0.524, "formation_energy_eV_per_atom": -0.418, "structure_is_from": "Alexandria"}, {"formula": "OsBr2Cl2", "space_group": "Cmmm", "share_of_atoms": 0.238, "formation_energy_eV_per_atom": -0.463, "structure_is_from": "our own calculations"}, {"formula": "OsBr5", "space_group": "P-1", "share_of_atoms": 0.143, "formation_energy_eV_per_atom": -0.213, "structure_is_from": "OQMD"}, {"formula": "AgOsCl6", "space_group": "P4_2/m", "share_of_atoms": 0.095, "formation_energy_eV_per_atom": -0.704, "structure_is_by_analogy": true}], "energy_above_that_mixture_meV_per_atom": 32}, "structure": {"cell": {"a": 14.309, "b": 7.347, "c": 6.186, "beta": 103.92}, "sites": [["Ag", "2a", 0, 0, 0], ["Ag", "4f", 0.25, 0.25, 0.5], ["Os", "2d", 0, 0.5, 0.5], ["Br", "4i", 0.3879, 0, 0.7482], ["Br", "8j", 0.0958, 0.2599, 0.734], ["Cl", "4i", 0.1662, 0, 0.2444]], "relaxed_in": "r²SCAN+rVV10", "before_relaxation": {"source": "a calculated one from the Alexandria database", "space_group": "C2/m", "cell": {"a": 14.598, "b": 7.692, "c": 6.36, "beta": 105.62}, "sites": [["Ag", "2a", 0, 0, 0], ["Ag", "4f", 0.25, 0.25, 0.5], ["Os", "2d", 0, 0.5, 0.5], ["Br", "4i", 0.3863, 0, 0.7308], ["Br", "8j", 0.0953, 0.2699, 0.7368], ["Cl", "4i", 0.1623, 0, 0.2606]]}}, "notes_on_the_results": {"notes": ["DFT reaches this structure both by itself and after a learned potential has taken the relaxation's first steps. No distortion of lower symmetry was looked for, except any that an order of spins or orbitals brings, so the crystal may be unstable against one.", "The states at the Fermi level are averaged over about 0.1 eV. Its bands overlap so little that this average may be what gives it most of them, so they and the Sommerfeld coefficient are only rough.", "Through its 4 Br and 2 Cl, Ag1 shares corners with 8 Ag (Ag–Cl/Br–Ag 128 to 138°) and 4 Os. Through its 4 Br and 2 Cl, Ag2 shares edges with 2 Ag and 2 Os, and corners with 4 Ag (Ag–Cl/Br–Ag 128 to 138°). Through its 6 Br, Os shares edges with 4 Ag, and corners with 4 Ag.", "Any gap is under 0.05 eV, as the valence and conduction bands touch or nearly do. They are at most 0.02 eV apart.", "With spin–orbit coupling it has no gap, as the valence and conduction bands overlap by at least 0.03 eV."], "on_the_method": {"known_error": "On compounds with a large volume per atom in our tests, it missed measured formation enthalpies by 0.06 eV per atom and volumes by 1.7% on average. Its competing phases and elements may have used any of our builds. Put on one zero, their energies agreed within 0.13 meV per atom in nine of ten, but about one magnetic run in fifty ended in another state."}}, "run_times": {"relaxation_and_ground_state": ["The learned potential PET-MAD, first guess at the structure, which DFT may not use (12 atoms): 11 s on 4 vCPUs (AMD EPYC).", "r²SCAN+rVV10 single point, 3 runs (12 atoms): from 16 s (60 k-points, light settings) to 36 s (32 k-points, spin-polarised) on 4 vCPUs (Intel Xeon), summing to 86 s.", "r²SCAN+rVV10 single point, 18 runs (spin-polarised): from 5 s (12 atoms, 60 k-points, light settings) to 2.8 min (24 atoms, 168 k-points) on 16 vCPUs, summing to 6.8 min.", "r²SCAN+rVV10 relaxation, 2 runs (12 atoms, spin-polarised): 10 s (48 k-points, 5 steps) and 35 s (120 k-points, 7 steps) on 16 vCPUs.", "r²SCAN+rVV10 single point with band energies, 2 runs (24 atoms, 168 k-points, spin-polarised): 1.9 min (bands at 14 k-points) and 4.2 min (bands at 239 k-points) on 16 vCPUs (Intel Xeon).", "r²SCAN+rVV10 single point with density of states (24 atoms, 36 k-points, 288-point k-mesh for the density of states, spin-polarised): 4.5 min on 16 vCPUs (Intel Xeon).", "r²SCAN+rVV10+SOC single point with density of states (24 atoms, 36 k-points, 288-point k-mesh for the density of states): 6.6 min on 16 vCPUs (Intel Xeon).", "r²SCAN+rVV10+SOC single point with band energies (24 atoms, 36 k-points, bands at 12 k-points): 2.4 min on 16 vCPUs (Intel Xeon).", "Together these used 7.3 vCPU-hours."]}}